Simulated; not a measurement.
{"formula": "Li2AlB5O10", "space_group": "P2_1/c", "property": "Bader charges", "method": {"name": "r²SCAN, with Bader's analysis of the density", "program": "our DFT code", "known_error": "In our tests on over 100 crystals, our DFT code's and VASP's mean charges of an element differed by 0.01 e in the median, and by about 0.3 e at most, in perchlorates, where our DFT code's match a calculation with all the electrons."}, "notes": ["A Bader charge is not an oxidation state: in a salt it's usually smaller, and in an alloy it also counts how the atoms share the space.", "Our own script averages the atoms' charges, and gives any maximum of the density on a bond between two like atoms of a non-metal or metalloid to those atoms.", "The remaining notes are on the crystal's structure and ground state.", "The gap in r²SCAN is typically 20 to 30% too narrow, by our tests."], "values": {"mean_charges_e": {"Li": 0.91, "Al": 2.59, "B": 2.43, "O": -1.66}, "mean_basin_volumes_Å3": {"Li": 3.3, "Al": 3.6, "B": 1.5, "O": 16.8}}, "structure": {"cell": {"a": 7.058, "b": 14.925, "c": 7.055, "beta": 90.71}, "sites": [["Li", "4e", 0.1015, 0.1718, 0.498], ["Li", "4e", 0.3016, 0.5711, 0.5864], ["Al", "4e", 0.1488, 0.1244, 0.0376], ["B", "4e", 0.2008, 0.0287, 0.4022], ["B", "4e", 0.2108, 0.7207, 0.52], ["B", "4e", 0.2416, 0, 0.7361], ["B", "4e", 0.3199, 0.6199, 0.0067], ["B", "4e", 0.4552, 0.2463, 0.4996], ["O", "4e", 0.081, 0.6544, 0.5318], ["O", "4e", 0.1492, 0.092, 0.2749], ["O", "4e", 0.1633, 0.0518, 0.5907], ["O", "4e", 0.1682, 0.6912, 0.9927], ["O", "4e", 0.2399, 0.0312, 0.9176], ["O", "4e", 0.2735, 0.2248, 0.0122], ["O", "4e", 0.2812, 0.5512, 0.8587], ["O", "4e", 0.3175, 0.5804, 0.1954], ["O", "4e", 0.3994, 0.6934, 0.5404], ["O", "4e", 0.4964, 0.159, 0.5267]], "relaxed_in": "r²SCAN", "starting_structure": "a measured one from the Crystallography Open Database"}, "ground_state": {"method": "r²SCAN", "program": "our DFT code", "energy_above_hull_meV_per_atom": 9, "magnetic_order": "none"}, "run_times": {"this_property": ["Our DFT code, r²SCAN single point with Bader charges (72 atoms, 60 k-points): 55 s on 16 vCPUs (AMD EPYC)."]}}